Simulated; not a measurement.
{"formula": "Sr2LuCrO6", "space_group": "C2/m", "property": "relaxed structure and formation energy", "method": {"name": "r²SCAN+U (U = 1 eV on Cr)", "program": "dft", "known_error": "On oxides and halides with a U in our tests, it missed measured formation enthalpies by 0.03 eV per atom and volumes by 1% on average. Its competing phases and elements may have used any of our builds. Put on one zero, their energies agreed within 0.13 meV per atom in nine of ten, but about one magnetic run in fifty ended in another state."}, "notes": ["A learned potential took the relaxation's first steps, and DFT finished it. No distortion of lower symmetry was looked for, except any that an order of spins or orbitals brings, so the crystal may be unstable against one.", "The hull is built from a list of measured and predicted phases of these elements, in the same method. Most of those were relaxed by a learned potential and then loosely by DFT, which in a few left the potential's cell as it was.", "The energies of the metals with a U, and of O₂, F₂ and Cl₂, each have a shift that is fitted to measured formation enthalpies.", "A label such as O1 counts that element's sites, in the structure's order.", "The formation energy is relative to fcc Sr (ferromagnetic in r²SCAN, unlike the real metal; the moments lower that metal by about 8 meV per Sr atom), hcp Lu (ferromagnetic in r²SCAN, unlike the real metal; the moments lower that metal by about 25 meV per Lu atom), Cr's fitted energy and O₂'s fitted energy.", "Our list of phases has no other structure of this formula, so none was compared.", "r²SCAN+U can choose the wrong magnetic order, or give one to a crystal that really has none.", "With a U, an order of the d orbitals can distort a crystal far more than it really does."], "caution": "Some of these results are doubtful; see the notes after them.", "structure": {"cell": {"a": 9.684, "b": 5.676, "c": 5.712, "beta": 125.81}, "sites": [["Sr", "4i", 0.2479, 0, 0.7423], ["Lu", "2a", 0, 0, 0], ["Cr", "2d", 0, 0.5, 0.5], ["O", "4i", 0.2732, 0, 0.2144], ["O", "8j", 0.0316, 0.2643, 0.2988]], "relaxed_in": "r²SCAN+U (U = 1 eV on Cr)", "before_relaxation": {"source": "a calculated one from the Alexandria database", "space_group": "Fm-3m", "cell": {"a": 8.08}, "sites": [["Sr", "8c", 0.25, 0.25, 0.25], ["Lu", "4a", 0, 0, 0], ["Cr", "4b", 0.5, 0.5, 0.5], ["O", "24e", 0.2657, 0, 0]]}}, "values": {"formation_energy_eV_per_atom": -2.943, "energy_above_hull_meV_per_atom": 92, "band_gap_eV": 0.32, "gap_is_direct": false, "least_direct_gap_eV": 0.48, "density_g_per_cm3": 6.5, "volume_Å3_per_atom": 12.73, "magnetic_order": "ferromagnetic", "kind_of_order_is_decided_in_this_method": true, "net_moment_μB_per_formula_unit": 1.0, "dimensions_of_bonding": 3, "is_polar": false, "nearest_neighbours_Å": {"Cr–O": 1.81, "Lu–O": 2.16, "Sr–O": 2.56}, "neighbours": {"Sr": "11 O at 2.56 to 3.04 Å [1 more O at 3.16 Å]", "Lu": "6 O (4 at 2.16 and 2 at 2.17 Å) [LuO₆ octahedron]", "Cr": "6 O (2 at 1.81 and 4 at 1.90 Å) [CrO₆ octahedron]", "O1": "1 Cr at 1.81 Å, 1 Lu at 2.17 Å and 3 Sr (1 at 2.56 and 2 at 2.87 Å)", "O2": "1 Cr at 1.90 Å, 1 Lu at 2.16 Å and 4 Sr (2 at 2.62 to 2.64 and 2 at 2.98 to 3.04 Å)"}, "shortest_distances_of_other_pairs_Å": {"Sr–Lu": 3.44, "Sr–Cr": 3.44, "Sr–Sr": 3.89, "Lu–Cr": 3.93}, "lowest_mixture_of_other_formulas": [{"formula": "Sr3Cr2O8", "space_group": "C2", "share_of_atoms": 0.65, "formation_energy_eV_per_atom": -2.668, "structure_is_from": "the Materials Project"}, {"formula": "SrLu2O4", "space_group": "Pnma", "share_of_atoms": 0.35, "formation_energy_eV_per_atom": -3.718, "structure_is_from": "the Materials Project"}], "energy_above_that_mixture_meV_per_atom": 92}, "notes_on_the_results": {"notes": ["The crystal's relaxation began in space group Fm-3m with 10 atoms in the primitive cell, and didn't keep that symmetry.", "Through its 11 O, Sr shares faces with 4 Sr, 3 Lu and 3 Cr, edges with 2 Sr, 1 Lu and 1 Cr, and corners with 10 Sr. Through its 6 O, Lu shares faces with 6 Sr, edges with 2 Sr, and corners with 6 Cr. Through its 6 O, Cr shares faces with 6 Sr, edges with 2 Sr, and corners with 6 Lu.", "Occupations of the d shells' natural orbitals, out of 1 for each spin, with U = 1 eV on Cr: Cr, majority 0.97, 0.47, 0.44, 0.40, 0.39 and minority 0.41, 0.40, 0.28, 0.27, 0.21.", "The electrons with a U may settle in several states, and this is the lowest that a search found in this cell. The orbitals with a U have less symmetry than the starting structure, and the atoms were free to follow.", "The band gap is indirect, from a point near k = (0.01, 0.46, 0.49) to a point near k = (0.19, 0.21, −0.2). Both edges of the gap belong to the majority spin. The least direct gap within one spin lies at a point near k = (0.3, 0.27, −0.25). Here k is in the reciprocal axes of the conventional cell.", "In our tests on oxides of tetravalent or pentavalent Cr, so narrow a gap in r²SCAN with a U was typically a quarter of HSE06's. So it may be several times too narrow, though the only one that we could set against measurement was too wide."]}, "run_times": {"relaxation_and_ground_state": ["The learned potential PET-OMat, first guess at the structure, which DFT may not use (10 atoms): 17 s on 4 vCPUs (Intel Xeon).", "r²SCAN+U single point, 24 runs (10 atoms): from 7 s (98 k-points, light settings) to 64 s (4×4×4 k-mesh, spin-polarised) on 4 vCPUs, summing to 10 min.", "r²SCAN+U single point, 26 runs (spin-polarised): from 6 s (20 atoms, 64 k-points, light settings) to 3.6 min (20 atoms, 400 k-points) on 16 vCPUs, summing to 14 min.", "r²SCAN+U search for the lowest filling of the orbitals, 3 runs (spin-polarised, light settings): from 78 s (10 atoms, 3×3×3 k-mesh) to 2.1 min (10 atoms, 24 k-points) on 4 vCPUs (Intel Xeon), summing to 4.8 min.", "r²SCAN+U single point, 2 runs (10 atoms, 4×4×4 k-mesh, spin-polarised): 19 to 21 s each on 4 vCPUs (Intel Xeon).", "r²SCAN+U relaxation (10 atoms, 5×5×5 k-mesh, spin-polarised, 5 steps): 32 s on 4 vCPUs (Intel Xeon).", "r²SCAN+U relaxation, 9 runs (spin-polarised): from 13 s (10 atoms, 5×5×5 k-mesh, 4 steps) to 6.5 min (40 atoms, 128 k-points, 10 steps) on 16 vCPUs (Intel Xeon), summing to 19 min.", "r²SCAN+U single point with band energies, 3 runs (10 atoms, 300 k-points, spin-polarised): from 18 s (bands at 15 k-points) to 29 s (bands at 294 k-points) on 16 vCPUs (Intel Xeon), summing to 66 s.", "Together these used 10 vCPU-hours."]}}